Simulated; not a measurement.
{"formula": "CoPd8", "space_group": "I4/mmm", "property": "plasma frequency and Fermi velocity", "method": {"name": "r²SCAN", "program": "The DFT code and BoltzTraP2 26.3.1", "known_error": "In our tests on 28 metals, its plasma frequencies missed the measured ones by 13% in the median and were mostly too high, most of all in the magnets Fe and FeSn, at 1.7 and 2.6 times the measured."}, "notes": ["BoltzTraP2 interpolated the bands from 997 irreducible k-points. The sums over the Fermi surface are at 300 K, without spin–orbit coupling. The plasma frequency is Drude's, unscreened. All electrons are taken to have one mean free path λ, which isn't calculated. Correlations that make electrons heavier are left out.", "These are the figures of the magnetic order that is given, and can change much with that order.", "The remaining notes are on the crystal's structure and ground state.", "r²SCAN can give a metal moments that are too large, or that the real one lacks, and can choose the wrong order."], "values": {"plasma_frequency_eV": 5.66, "rms_fermi_velocity_1e5_m_per_s": 4.26, "resistivity_times_mean_free_path_1e-16_ohm_m2": 8.51, "lowest_plasma_frequency_eV": 5.65, "highest_plasma_frequency_eV": 5.68, "resistivity_times_mean_free_path_along_best_axis_1e-16_ohm_m2": 8.32, "resistivity_times_mean_free_path_along_worst_axis_1e-16_ohm_m2": 8.61, "spin_polarisation_of_current_percent": 26}, "structure": {"cell": {"a": 8.248, "c": 3.873}, "sites": [["Co", "2a", 0, 0, 0], ["Pd", "8h", 0.3368, 0.3368, 0], ["Pd", "8i", 0.3296, 0, 0]], "relaxed_in": "r²SCAN", "starting_structure": "a calculated one from the Open Quantum Materials Database"}, "ground_state": {"method": "r²SCAN", "program": "dft", "energy_above_hull_meV_per_atom": 0, "magnetic_order": "ferromagnetic"}, "notes_on_the_results": {"notes": ["The plasma frequency is 5.65 eV in the ab plane and 5.68 along c, with a root mean square of 5.66.", "The resistivity times λ is 8.61 × 10⁻¹⁶ Ω m² in the ab plane and 8.32 along c, with a harmonic mean of 8.51.", "The mean plasma frequency is 4.49 eV for the majority spin and 3.44 eV for the minority spin, which add in squares. In these sums the two spins have 0.25 and 0.74 states per eV and atom, with root-mean-square velocities of 6.71 and 3.00 × 10⁵ m/s. With one relaxation time, the current's spin polarisation is 26%, in favour of the majority spin."]}, "run_times": {"this_property": ["r²SCAN single point with band energies, 9 runs (9 atoms, 648 k-points, spin-polarised): from 19 s (bands at 78 k-points) to 34 s (bands at 320 k-points) on 16 vCPUs (AMD EPYC), summing to 4.3 min.", "BoltzTraP2, band interpolation and Boltzmann transport, 4 runs (9 atoms, 20 bands): from 52 s (357 irreducible k-points) to 57 s (997 irreducible k-points) on 4 vCPUs (AMD EPYC), summing to 3.6 min.", "Together these used 83 vCPU-minutes."]}}